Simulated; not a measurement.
{"formula": "Y4AuSe3", "space_group": "Cmmm", "property": "optical response and colour of a metal", "method": {"name": "r²SCAN", "program": "dft", "known_error": "In our tests on 21 metals, its reflectance near 633 nm missed the measured one by 4 percentage points in the median, but by 19 to 28 in copper, TiN and AuAl₂, and in an earlier test by 38 in VN."}, "notes": ["The spectrum is that of independent particles, without local fields or spin–orbit coupling. The free electrons' damping isn't calculated, but taken as 0.1 eV. The transitions between bands are smeared by 0.1 eV, and their lifetimes, which would smooth peaks and dips, are left out.", "A reflectance is a flat surface's at normal incidence, and the colour is that of its mirror reflection in daylight. They and ε are means over polarisations. The film is free-standing and has that mean ε, and the sunlight is AM1.5G. The sphere is far smaller than the wavelength, and a value for a range is a mean over photon energy.", "The lowest plasmon is taken as the first energy at which ε₁ rises through zero with an ε₂ under 2, or under 5 if that zero is sharp. The strongest peak of energy loss can lie far higher. Over 8 eV ε₁ often grazes zero, so the plasmon can be many eV wide, and another zero could have counted. Its energy hasn't been tested against measurement."], "values": {"unscreened_plasma_energy_of_free_electrons_eV": 2.97, "least_unscreened_plasma_energy_over_polarisations_eV": 2.6, "polarisation_of_plasmon_and_onset": "along a", "lowest_plasmon_eV": 12.51, "interband_onset_eV": null, "reflectance_percent": {"450 nm": 31, "550 nm": 38, "633 nm": 36, "650 nm": 37}, "permittivity_at_633_nm": {"ε1": 1.5, "ε2": 8.1}, "interband_ε2": {"0.5 eV": 35, "0.75 eV": 30, "1 eV": 21, "1.25 eV": 13, "1.5 eV": 12, "2 eV": 8.2, "3 eV": 4.9, "5 eV": 6.7}, "colour_CIELAB": {"L*": 67, "a*": -3, "b*": 8, "C*": 9}, "sunlight_absorbed_by_an_opaque_piece_percent": 54, "daylight_through_a_10_nm_film_percent": 47, "width_of_hyperbolic_range_eV": 0.0, "absorption_of_a_small_sphere_in_water_um2_per_um3": {"400 to 700 nm": 27, "700 to 1350 nm": 11}, "mean_interband_ε2_from_800_to_2500_nm": 21}, "structure": {"cell": {"a": 8.409, "b": 11.694, "c": 4.016}, "sites": [["Y", "4g", 0.2578, 0, 0], ["Y", "4j", 0, 0.2533, 0.5], ["Au", "2c", 0.5, 0, 0.5], ["Se", "2d", 0, 0, 0.5], ["Se", "4e", 0.25, 0.25, 0]], "relaxed_in": "r²SCAN", "starting_structure": "a calculated one from the Alexandria database"}, "ground_state": {"method": "r²SCAN", "program": "dft", "energy_above_hull_meV_per_atom": 25, "magnetic_order": "none"}, "notes_on_the_results": {"notes": ["The free electrons' plasma energy is 2.97 eV (3.2 along a, 2.6 along b and 3.1 along c). The plasmon is given for light polarised along a, where the crystal conducts best. That polarisation's ε₁ first rises through zero at 1.68 eV, but with an ε₂ of 7.3 that is too damped to count as a plasmon. The lowest zero that is sharp, or has little loss, is the plasmon at 12.51 eV.", "Up to 8 eV, the mean ε₂ of the transitions between bands has a local peak of 8.5 at 6.4 eV. For light polarised along a, the ε₂ of the transitions between bands is already over 1 at 0.3 eV, the lowest energy that is looked at, so no onset is given. A clear window, in which it stays under 1 just above the plasmon, is looked for only where the plasmon lies under 5 eV.", "At 633 nm, by axis, ε is 3.0 + 8.7i along a, 2.3 + 9.9i along b and −0.78 + 5.7i along c. Depending on the polarisation, it reflects 35% along a, 38% along b and 36% along c, a contrast of 3 points.", "Between 0.5 and 5 eV, a small sphere of it in water absorbs with its most prominent peak at 3.05 eV, where its cross-section for each volume is 35 μm² per μm³ and ε is 0.77 + 4.4i for the polarisation that absorbs most. The sphere's plasmon needs ε₁ near −3.5 and a small ε₂.", "From 6.59 eV to 7.41 eV, ε₁ is negative for one polarisation and positive for another, and that is the widest of several such stretches. But to count as hyperbolic it has to be larger in size than ε₂ in both, and no such range is 0.05 eV wide. Within that stretch it comes nearest at 6.88 eV, where ε is 1.2 + 8.2i along a, −0.84 + 7.2i along b and 0.04 + 5.8i along c."]}, "run_times": {"this_property": ["r²SCAN single point with independent-particle optics (8 atoms, 300 k-points, 150-point k-mesh for the optics, 132 bands, k·p interpolation between the k-points): 75 s on 4 vCPUs (AMD EPYC)."]}}